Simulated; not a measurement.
{"material": "amorphous SiO₂/largely crystalline HfO₂ with an oxide layer of 50% Ba and 50% Ca", "family": "dipole layers between amorphous silica and largely crystalline hafnia", "design": {"dopant": "Ca", "codopant": "Ba", "share": 50}, "added_cations_1e14_per_cm2": {"Ba": 3.63, "Ca": 3.63}, "method": "Learned potentials made this structure. NEP89 quenched the two films, and PET-MAD relaxed them, and then, with every mass set to 25 u, melted the middle of the stack at 5000 K, held it at 3200 K for 4.5 ps, cooled it to 1400 K in 9 ps and then to 100 K, and relaxed it. r²SCAN at 500 eV (PAW, Γ point, dipole correction) then relaxed it for up to 12 steps, towards 0.12 eV/Å. Atoms tagged 0 stayed where the potentials put them, and those tagged 2 moved as one body. The undoped stacks' and crystalline oxides' values were calculated beforehand in the DFT code, with the same PAW files. A threshold shift is the vacuum step of a blank, which is the same stack with a layer of HfO₂, less this stack's.", "check_against_measurements": "This method missed its check: for six elements, differences between mean shifts were 0.32 V off, where 0.25 was allowed and predicting no change gives 0.44. That supports a large change's direction, and not its size. The other quantities are unchecked. No measured shift was compared for Ba. No measured shift was compared for Ca.", "limits": "There is no silicon channel, gate metal or fixed charge, and the layer was put at the interface by hand. The potentials have no explicit long-range electrostatics. PET-MAD's energies favour large dipoles more than r²SCAN's do, so it probably exaggerates differences between layers. The slab's free faces can set its gap. The melt's height is fixed by an assumed volume for each oxide, which the added thickness mostly repeats.", "note": "This is one small glass. Its step scatters from glass to glass by 0.6 to 1.2 V, depending on the layer, so only the mean of many is a prediction. A state's shares are as the DFT code divides it among the atoms, and another division would give other shares.", "zero_of_the_shifts": "The blank only adds HfO₂ to HfO₂, which should shift nothing, yet its vacuum step lies 0.26 ± 0.05 V from that of the stack with no layer, for an unknown cause. So the zero of these shifts is unsure by about that much, and those from the blank were mostly more negative than the measured ones.", "threshold_shift_of_all_cells_V": {"mean": -1.093, "standard_error": 0.077, "cells": 128, "mean_from_the_stack_with_no_layer": -0.828}, "r2SCAN": {"vacuum_step_hafnia_less_silica_eV": -0.365, "slab_gap_eV": 3.848, "highest_filled_state_shares": {"O": 0.94, "Si": 0.0, "Hf": 0.05, "Ba": 0.01, "Ca": 0.0}, "lowest_empty_state_shares": {"O": 0.66, "Si": 0.21, "Hf": 0.06, "Ba": 0.05, "Ca": 0.02}, "threshold_shift_V": -1.017, "largest_force_left_eV_per_angstrom": 0.106, "dopants": {"Ba": {"effective_coordination_number": 5.64, "oxygen_bond_angstrom": 2.708, "share_of_its_oxygens_on_Si": 0.41, "share_of_its_oxygens_on_Hf": 0.59}, "Ca": {"effective_coordination_number": 4.3, "oxygen_bond_angstrom": 2.318, "share_of_its_oxygens_on_Si": 0.71, "share_of_its_oxygens_on_Hf": 0.29}}, "Si_O_Si_bridges": 43, "oxygens_on_one_Si": 10, "O_O_bonds": 0}, "structure_from_the_learned_potentials": {"cell_angstrom": [10.5, 10.5, 29.0], "elements": "O O O O O O O O Si O Si O O O Si O Si O O Si O Si O O Si Si Si O O O Si O O O Si O Si O O O Si O O O O O O O O Si Si Si Si O Si O O O O Si O O Si O Si O Si O O O Si Si Hf O O Hf Hf O O O O Hf O O O O O Hf O Hf O O O O Hf O O Hf O Hf O Hf O O O O O O Hf O O O O Hf Hf Hf O Hf O O Hf O O O Hf O Hf O O O Hf Hf O O Hf O Hf O O O Hf O Hf O Ba Ca O Ca O O O Ba O Ba O O Ca O Ca Ba", "tags": "0010101011011011001010000001111001010101011010001010001011110011101010112121222212122121111211212112121222112222121121221121221221221121111212111111111111111111", "positions_angstrom": [[5.346, 7.885, 5.437], [6.791, 5.822, 5.837], [7.911, 10.346, 10.448], [0.037, 2.566, 6.653], [6.592, 9.104, 12.338], [3.437, 4.273, 8.071], [9.384, 5.286, 12.309], [1.665, 0.792, 5.684], [3.106, 7.295, 11.11], [6.834, 2.104, 9.894], [1.586, 2.216, 6.447], [7.656, 4.76, 10.181], [0.85, 0.1, 10.458], [2.336, 8.826, 7.183], [8.027, 1.094, 9.382], [1.638, 2.81, 10.006], [7.77, 0.373, 6.285], [4.191, 5.452, 5.813], [8.81, 5.095, 15.036], [1.474, 7.513, 7.659], [5.2, 2.24, 12.102], [8.383, 5.905, 6.107], [7.542, 0.557, 7.881], [5.347, 9.317, 7.633], [9.937, 8.491, 5.896], [5.214, 8.133, 8.748], [2.143, 9.734, 5.822], [10.038, 5.362, 9.569], [3.942, 6.602, 12.245], [3.97, 7.803, 9.788], [0.39, 1.72, 10.576], [5.153, 6.782, 7.832], [8.458, 3.424, 7.972], [1.79, 6.083, 11.134], [2.932, 2.97, 8.886], [5.241, 0.145, 10.507], [5.375, 6.476, 6.235], [0.121, 9.528, 12.755], [8.534, 5.994, 7.732], [2.29, 8.65, 11.521], [9.028, 3.075, 6.474], [9.681, 7.333, 13.872], [6.999, 6.158, 12.289], [8.937, 9.77, 5.986], [10.341, 7.915, 10.8], [9.098, 7.178, 5.36], [3.725, 9.862, 5.381], [1.899, 6.135, 6.88], [9.534, 1.704, 9.59], [8.52, 4.809, 8.842], [6.464, 9.617, 10.857], [2.922, 4.879, 6.641], [5.168, 9.394, 6.004], [10.449, 7.977, 7.351], [10.345, 8.848, 14.231], [0.84, 8.941, 5.118], [6.454, 8.376, 9.76], [5.102, 4.205, 13.832], [0.082, 2.111, 12.081], [0.506, 6.491, 10.197], [6.382, 10.398, 5.571], [2.355, 1.893, 7.833], [0.816, 9.234, 11.32], [4.217, 2.502, 9.728], [6.047, 3.02, 13.315], [8.192, 1.866, 5.777], [5.389, 1.765, 10.561], [2.261, 3.598, 5.849], [1.531, 7.228, 9.178], [8.988, 4.465, 5.622], [7.842, 4.9, 11.83], [9.831, 5.614, 13.909], [3.906, 2.452, 23.457], [9.218, 0.348, 19.755], [2.616, 4.205, 23.827], [1.743, 8.214, 17.07], [1.24, 4.204, 22.357], [0.118, 9.454, 22.061], [7.898, 5.947, 21.867], [7.892, 9.449, 21.866], [5.365, 5.925, 18.727], [3.902, 9.452, 23.458], [7.99, 2.364, 18.363], [5.371, 5.953, 22.06], [5.056, 7.702, 23.878], [6.611, 3.974, 20.274], [2.644, 9.452, 21.875], [3.34, 5.753, 19.677], [3.934, 7.59, 20.243], [5.496, 2.452, 19.366], [7.834, 10.04, 17.631], [7.862, 7.7, 23.819], [3.904, 1.114, 19.46], [2.369, 9.294, 18.747], [1.239, 7.705, 22.359], [6.752, 7.747, 20.288], [2.611, 0.702, 23.829], [3.908, 9.512, 19.963], [0.398, 6.694, 17.582], [3.908, 5.952, 23.455], [9.327, 4.552, 20.146], [6.491, 4.203, 22.352], [2.985, 6.576, 17.824], [10.303, 7.704, 23.882], [5.058, 4.202, 23.88], [2.614, 7.705, 23.831], [0.09, 2.355, 18.738], [9.233, 8.181, 19.497], [9.151, 9.452, 23.45], [2.648, 5.956, 21.874], [0.12, 2.454, 22.061], [5.367, 9.454, 22.062], [3.888, 3.752, 19.684], [9.152, 2.453, 23.451], [4.826, 7.544, 17.472], [9.334, 0.865, 17.51], [5.054, 0.703, 23.882], [9.018, 2.636, 19.978], [7.861, 0.705, 23.815], [10.301, 0.703, 23.879], [0.376, 9.514, 19.642], [6.471, 0.705, 20.249], [7.864, 4.205, 23.828], [5.555, 2.592, 17.475], [6.484, 0.704, 22.35], [7.894, 2.461, 21.867], [7.529, 9.543, 19.556], [0.123, 5.955, 22.066], [10.305, 4.201, 23.881], [1.36, 0.698, 20.32], [1.237, 0.704, 22.357], [9.152, 5.951, 23.453], [8.399, 5.917, 18.271], [5.389, 9.214, 18.556], [6.486, 7.704, 22.349], [1.063, 7.618, 20.282], [10.266, 6.246, 19.421], [1.471, 4.727, 19.746], [0.208, 9.774, 17.619], [2.646, 2.45, 21.875], [7.114, 5.845, 19.691], [5.368, 2.454, 22.062], [2.211, 2.425, 19.338], [2.4, 2.378, 17.437], [4.176, 0.808, 16.477], [7.361, 3.37, 16.279], [0.828, 5.113, 14.151], [5.461, 6.519, 13.81], [1.068, 8.542, 15.195], [9.199, 9.787, 14.817], [9.338, 2.045, 15.931], [0.606, 4.089, 16.607], [3.554, 8.682, 16.372], [2.585, 4.112, 12.609], [7.435, 3.494, 12.513], [5.973, 7.096, 15.999], [8.924, 1.372, 13.789], [6.64, 2.054, 14.454], [8.364, 7.869, 12.028], [8.452, 7.685, 16.448]]}, "structure_after_r2SCAN": {"cell_angstrom": [10.5, 10.5, 29.0], "elements": "O O O O O O O O Si O Si O O O Si O Si O O Si O Si O O Si Si Si O O O Si O O O Si O Si O O O Si O O O O O O O O Si Si Si Si O Si O O O O Si O O Si O Si O Si O O O Si Si Hf O O Hf Hf O O O O Hf O O O O O Hf O Hf O O O O Hf O O Hf O Hf O Hf O O O O O O Hf O O O O Hf Hf Hf O Hf O O Hf O O O Hf O Hf O O O Hf Hf O O Hf O Hf O O O Hf O Hf O Ba Ca O Ca O O O Ba O Ba O O Ca O Ca Ba", "tags": "0010101011011011001010000001111001010101011010001010001011110011101010112121222212122121111211212112121222112222121121221121221221221121111212111111111111111111", "positions_angstrom": [[5.346, 7.885, 5.437], [6.791, 5.822, 5.837], [7.914, 10.348, 10.453], [0.037, 2.566, 6.653], [6.539, 9.145, 12.329], [3.437, 4.273, 8.071], [9.486, 5.349, 12.195], [1.665, 0.792, 5.684], [3.114, 7.24, 11.066], [6.887, 2.127, 9.869], [1.586, 2.216, 6.447], [7.641, 4.865, 10.164], [0.924, 0.065, 10.347], [2.336, 8.826, 7.183], [8.053, 1.081, 9.372], [1.661, 2.794, 9.999], [7.77, 0.373, 6.285], [4.191, 5.452, 5.813], [8.945, 5.125, 14.91], [1.474, 7.513, 7.659], [5.264, 2.328, 12.048], [8.383, 5.905, 6.107], [7.542, 0.557, 7.881], [5.347, 9.317, 7.633], [9.937, 8.491, 5.896], [5.214, 8.133, 8.748], [2.143, 9.734, 5.822], [10.064, 5.312, 9.519], [3.995, 6.522, 12.149], [3.958, 7.809, 9.754], [0.43, 1.67, 10.524], [5.153, 6.782, 7.832], [8.458, 3.424, 7.972], [1.806, 6.035, 11.092], [2.932, 2.97, 8.886], [5.257, 0.193, 10.475], [5.375, 6.476, 6.235], [0.16, 9.569, 12.629], [8.534, 5.994, 7.732], [2.308, 8.591, 11.503], [9.028, 3.075, 6.474], [9.862, 7.348, 13.789], [7.117, 6.273, 12.331], [8.937, 9.77, 5.986], [10.345, 7.894, 10.756], [9.098, 7.178, 5.36], [3.725, 9.862, 5.381], [1.899, 6.135, 6.88], [9.577, 1.651, 9.532], [8.52, 4.809, 8.842], [6.447, 9.64, 10.845], [2.922, 4.879, 6.641], [5.168, 9.394, 6.004], [10.449, 7.977, 7.351], [10.466, 8.891, 14.117], [0.84, 8.941, 5.118], [6.446, 8.398, 9.756], [5.211, 4.252, 13.808], [0.105, 2.038, 12.023], [0.5, 6.449, 10.189], [6.382, 10.398, 5.571], [2.355, 1.893, 7.833], [0.858, 9.204, 11.224], [4.247, 2.521, 9.691], [6.148, 3.08, 13.256], [8.192, 1.866, 5.777], [5.432, 1.809, 10.523], [2.261, 3.598, 5.849], [1.525, 7.214, 9.171], [8.988, 4.465, 5.622], [7.908, 5.008, 11.804], [9.969, 5.643, 13.793], [4.025, 2.517, 23.255], [9.345, 0.412, 19.577], [2.736, 4.27, 23.625], [1.899, 8.246, 16.91], [1.359, 4.269, 22.155], [0.237, 9.519, 21.858], [8.017, 6.012, 21.664], [8.011, 9.514, 21.664], [5.494, 5.938, 18.574], [4.021, 9.517, 23.256], [8.12, 2.427, 18.187], [5.49, 6.018, 21.857], [5.176, 7.767, 23.676], [6.756, 4.019, 20.08], [2.763, 9.517, 21.672], [3.474, 5.792, 19.508], [4.08, 7.655, 20.015], [5.625, 2.514, 19.175], [7.971, 10.1, 17.457], [7.981, 7.766, 23.616], [4.036, 1.171, 19.238], [2.503, 9.35, 18.546], [1.358, 7.77, 22.157], [6.868, 7.809, 20.079], [2.73, 0.767, 23.626], [4.034, 9.58, 19.782], [0.522, 6.749, 17.399], [4.027, 6.017, 23.253], [9.448, 4.62, 19.975], [6.61, 4.269, 22.15], [3.108, 6.599, 17.662], [10.422, 7.77, 23.68], [5.177, 4.268, 23.677], [2.733, 7.77, 23.628], [0.218, 2.419, 18.562], [9.358, 8.24, 19.305], [9.27, 9.517, 23.248], [2.767, 6.021, 21.671], [0.239, 2.519, 21.859], [5.486, 9.519, 21.86], [4.018, 3.796, 19.502], [9.272, 2.518, 23.248], [4.959, 7.575, 17.35], [9.466, 0.927, 17.356], [5.173, 0.768, 23.679], [9.14, 2.704, 19.805], [7.98, 0.77, 23.613], [10.42, 0.768, 23.677], [0.501, 9.572, 19.452], [6.589, 0.766, 20.054], [7.983, 4.27, 23.626], [5.679, 2.666, 17.291], [6.603, 0.769, 22.147], [8.014, 2.526, 21.664], [7.656, 9.605, 19.373], [0.242, 6.02, 21.864], [10.424, 4.267, 23.679], [1.496, 0.75, 20.118], [1.356, 0.769, 22.155], [9.271, 6.016, 23.25], [8.524, 5.948, 18.09], [5.498, 9.3, 18.354], [6.606, 7.769, 22.147], [1.197, 7.681, 20.084], [10.401, 6.302, 19.24], [1.595, 4.778, 19.572], [0.326, 9.832, 17.439], [2.765, 2.515, 21.673], [7.253, 5.897, 19.516], [5.487, 2.519, 21.859], [2.339, 2.478, 19.14], [2.548, 2.444, 17.243], [4.354, 0.799, 16.352], [7.492, 3.456, 16.155], [0.959, 5.114, 14.012], [5.478, 6.577, 13.78], [1.235, 8.672, 15.031], [9.252, 9.774, 14.652], [9.475, 2.099, 15.773], [0.719, 4.128, 16.465], [3.703, 8.65, 16.176], [2.729, 4.086, 12.542], [7.51, 3.587, 12.449], [6.13, 7.125, 15.9], [9.005, 1.398, 13.699], [6.757, 2.079, 14.348], [8.416, 8.043, 12.106], [8.594, 7.733, 16.324]]}, "run_times": ["melt and quench of 2 cells with the learned potential PET-MAD, 64 runs (160 atoms): 1,966 to 6,242 s each on 4 vCPUs (AMD EPYC, Intel Xeon).", "r²SCAN relaxation, 128 runs (160 atoms): 118 to 1,112 s each on 16 vCPUs (AMD EPYC, Intel Xeon).", "HSE06 single point, 4 runs (160 atoms): 519 to 1,405 s each on 16 vCPUs (AMD EPYC, Intel Xeon)."]}